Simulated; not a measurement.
{"formula": "CuCo3S8", "space_group": "R-3", "property": "magnetic moments under pressure", "method": {"name": "r²SCAN, from cells of slightly less and more volume with the shape and atoms relaxed, at 0 K", "program": "dft", "known_error": "In our tests of r²SCAN on three strongly magnetic metals, the net moment's fall with pressure was within 12% of the measured one in two of them, but three times too small in YFe₂, and in 29 crystals whose d ln m/d ln V was 1 or more, another meta-GGA found no magnetic order in half, and typically differed by a factor of two in the rest."}, "notes": ["The remaining notes are on the crystal's structure and ground state.", "Without a U, r²SCAN can turn an insulating sulfide or selenide with moments into a metal, as r²SCAN did GaV₄S₈ in our tests, though most such metals had no gap in HSE06 either.", "r²SCAN can give a metal moments that are too large, or that the real one lacks, and can choose the wrong order."], "values": {"log_moment_slope_with_log_volume": 1.87, "hydrostatic_bulk_modulus_GPa": 108}, "structure": {"cell": {"a": 7.911, "c": 9.626}, "sites": [["Cu", "3a", 0, 0, 0], ["Co", "9e", 0.5, 0, 0], ["S", "6c", 0, 0, 0.3903], ["S", "18f", 0.0215, 0.2691, 0.8649]], "relaxed_in": "r²SCAN", "starting_structure": "a calculated one from the Open Quantum Materials Database"}, "ground_state": {"method": "r²SCAN", "program": "dft", "energy_above_hull_meV_per_atom": 34, "magnetic_order": "ferromagnetic"}, "notes_on_the_results": {"notes": ["With 2% less and more volume (steps of 0.02 in ln V), and the shape and atoms relaxed, in the same magnetic order, the pressure changes by +2.28 and −2.06 GPa, which is a bulk modulus of 108 GPa. Each 1% of volume changes a by 0.34% and c by 0.31%.", "The integral of the spin density's size, which is 0.31 μB per atom, changes by −3.69% when squeezed and by +3.81% when stretched, so d ln m/d ln V is 1.87. The net moment changes by −0.002 and +0.007 μB per formula unit."]}, "run_times": {"this_property": ["r²SCAN relaxation in a fixed cell, 5 runs (12 atoms, 500 k-points, spin-polarised): from 13 s to 52 s (both of those: 2 steps) on 16 vCPUs, summing to 2.2 min."]}}